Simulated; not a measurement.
{"formula": "Ge", "space_group": "Fd-3m", "property": "the gap in a hybrid made for molecules, with unscreened exchange at long range", "method": {"name": "a long-range corrected hybrid, starting from the crystal as relaxed in r²SCAN", "program": "dft", "settings": {"hybrid": "CAM-B3LYP"}, "run_in": "CAM-B3LYP", "as_run": ["The DFT code calculated the crystal as relaxed in r²SCAN, with no atom moved, in CAM-B3LYP, which has 19% exact exchange at short range and 65% at long range, with parameters fitted to molecules."], "in_general": "CAM-B3LYP (Yanai et al., 2004) and LC-ωPBE (Vydrov and Scuseria, 2006) lack a crystal's screening. Spin–orbit coupling and zero-point motion are left out. Allowing for those, in our tests CAM-B3LYP's gaps were 1 to 3 eV too wide in semiconductors and main-group oxides, and LC-ωPBE's 4 to 5, reaching 5 and 7 with partly filled d shells. CAM-B3LYP was within about 1 eV in alkali halides and alkaline-earth fluorides. The DFT code gives the levels and the moments. Our own scripts find the band edges, taking levels between the k-mesh's points from a like hybrid of shorter range."}, "notes": ["The DFT code calculated the crystal as relaxed in r²SCAN, with no atom moved, in CAM-B3LYP, which has 19% exact exchange at short range and 65% at long range, with parameters fitted to molecules."], "structure": {"origin_choice": 2, "cell": {"a": 5.673}, "sites": [["Ge", "8a", 0.125, 0.125, 0.125]], "relaxed_in": "r²SCAN", "starting_structure": "a measured one from the Crystallography Open Database"}, "values": {"band_gap_by_CAM-B3LYP_in_eV": 2.73}, "notes_on_the_results": {"notes": ["Band gap (CAM-B3LYP): 2.73 eV, direct, at Γ. r²SCAN's own gap is 0.37 eV, and direct."]}, "run_times": {"this_calculation": ["CAM-B3LYP single point (2 atoms, 7×7×7 k-mesh): 6 s on 16 vCPUs (Intel Xeon).", "The DFT code, double-range-separated hybrid single point with band energies (2 atoms, 7×7×7 k-mesh, bands at 3 k-points): 10 s on 16 vCPUs (Intel Xeon).", "Together these used 4.3 vCPU-minutes."]}}